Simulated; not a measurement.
{"formula": "Ba3PdP4", "space_group": "Immm", "property": "relaxed structure and formation energy", "method": {"name": "r²SCAN+rVV10", "program": "dft"}, "notes": ["A learned potential took the relaxation's first steps, and DFT finished it. No distortion of lower symmetry was looked for, except any that an order of spins or orbitals brings, so the crystal may be unstable against one.", "The hull is built from a list of measured and predicted phases of these elements, in the same method. Most of those were relaxed by a learned potential and then loosely by DFT, which in a few left the potential's cell as it was.", "In our tests the cohesive energies of 22 transition metals missed by 0.4 eV per atom on average, and a compound carries its elements' errors in proportion.", "A label such as Ba1 counts that element's sites, in the structure's order.", "The formation energy is relative to bcc Ba, fcc Pd (ferromagnetic in r²SCAN+rVV10, unlike the real metal; the moments lower that metal by about 10 meV per Pd atom) and black P (measured enthalpies usually start from red P or else from white P, which lies higher).", "Our list of phases has no other structure of this formula, so none was compared."], "caution": "Some of these results are doubtful; see the notes after them.", "structure": {"cell": {"a": 5.023, "b": 5.484, "c": 15.839}, "sites": [["Ba", "2a", 0, 0, 0], ["Ba", "4j", 0.5, 0, 0.3097], ["Pd", "2c", 0.5, 0.5, 0], ["P", "8l", 0, 0.2961, 0.3859]], "relaxed_in": "r²SCAN+rVV10", "before_relaxation": {"source": "a calculated one from the Alexandria database", "space_group": "Immm", "cell": {"a": 5.051, "b": 5.535, "c": 16.03}, "sites": [["Ba", "2a", 0, 0, 0], ["Ba", "4j", 0.5, 0, 0.3103], ["Pd", "2c", 0.5, 0.5, 0], ["P", "8l", 0, 0.2968, 0.3858]]}}, "values": {"formation_energy_eV_per_atom": -1.066, "energy_above_hull_meV_per_atom": 72, "cohesive_energy_eV_per_atom": 4.23, "band_gap_eV": 0.0, "states_at_fermi_level_per_eV_per_atom": 0.24, "unenhanced_sommerfeld_coefficient_mJ_per_K2_per_mol_of_atoms": 0.57, "density_g_per_cm3": 4.89, "volume_Å3_per_atom": 27.27, "magnetic_order": "none", "dimensions_of_bonding": 3, "is_polar": false, "nearest_neighbours_Å": {"P–P": 2.24, "Pd–P": 2.43, "Ba–P": 3.22}, "neighbours": {"Ba1": "8 P at 3.29 Å", "Ba2": "6 P (4 at 3.22 and 2 at 3.29 Å)", "Pd": "4 P at 2.43 Å [PdP₄ square, angles 84 to 96°]", "P": "1 P at 2.24 Å, 1 Pd at 2.43 Å (P–P–Pd 132°) and 5 Ba (2 at 3.22 and 3 at 3.29 Å)"}, "shortest_distances_of_other_pairs_Å": {"Ba–Pd": 3.72}, "lowest_mixture_of_other_formulas": [{"formula": "Ba3P4", "space_group": "Fdd2", "share_of_atoms": 0.438, "formation_energy_eV_per_atom": -1.186, "structure_is_from": "the Materials Project"}, {"formula": "Ba2PdP3", "space_group": "P2_1/c", "share_of_atoms": 0.375, "formation_energy_eV_per_atom": -1.094, "structure_is_from": "the Materials Project"}, {"formula": "BaPdP", "space_group": "P2_13", "share_of_atoms": 0.188, "formation_energy_eV_per_atom": -1.114, "structure_is_by_analogy": true}], "energy_above_that_mixture_meV_per_atom": 72}, "notes_on_the_results": {"notes": ["The states at the Fermi level are averaged over about 0.1 eV. Its bands overlap so little that this average may be what gives it most of them, so they and the Sommerfeld coefficient are only rough.", "Through its 8 P, Ba1 shares faces with 2 Ba, edges with 8 Ba and 4 Pd, and corners with 8 Ba. Through its 6 P, Ba2 shares edges with 10 Ba and 2 Pd, and corners with 4 Ba (Ba–P–Ba 166°) and 2 Pd. Through its 4 P, Pd shares edges with 8 Ba, and corners with 4 Ba.", "No lower state came from starting with parallel or opposed spins.", "It has no gap, as the valence and conduction bands overlap, by at least 0.20 eV."], "on_the_method": {"known_error": "On compounds with a large volume per atom in our tests, it missed measured formation enthalpies by 0.06 eV per atom and volumes by 1.7% on average. Its competing phases and elements may have used any of our builds. Put on one zero, their energies agreed within 0.13 meV per atom in nine of ten, but about one magnetic run in fifty ended in another state."}}, "run_times": {"relaxation_and_ground_state": ["The learned potential PET-MAD, first guess at the structure, which DFT may not use (8 atoms): 12 s on 4 vCPUs (AMD EPYC).", "r²SCAN+rVV10 single point, 9 runs (8 atoms): from 8 s (147 k-points, light settings) to 16 s (400 k-points) on 4 vCPUs (AMD EPYC), summing to 94 s.", "r²SCAN+rVV10 single point, 4 runs (16 atoms, spin-polarised, light settings): from 9 s (120 k-points) to 14 s (128 k-points) on 16 vCPUs (AMD EPYC), summing to 47 s.", "r²SCAN+rVV10 relaxation (8 atoms, 200 k-points, 5 steps): 8 s on 16 vCPUs (AMD EPYC).", "r²SCAN+rVV10 single point with band energies, 2 runs (8 atoms, 240 k-points): 9 s (bands at 184 k-points) and 18 s (bands at 600 k-points) on 16 vCPUs (AMD EPYC).", "r²SCAN+rVV10 single point with band energies (8 atoms, 240 k-points, bands at 22 k-points): 15 s on 4 vCPUs (AMD EPYC).", "Together these used 30 vCPU-minutes."]}}